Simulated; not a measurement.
{"formula": "Ni2CuGa2", "space_group": "P4/mbm", "property": "electric field gradients and quadrupole couplings", "method": {"name": "r²SCAN", "program": "our DFT code", "known_error": "In our tests on 74 crystals, 83 quadrupole couplings of various elements lay typically 10% from the measured ones, and within 25% four times in five, though small ones can be far off."}, "notes": ["The gradients are for atoms at rest. Vzz is the tensor's principal value of largest size. A coupling is the size of eQVzz/h, for the isotope's tabulated quadrupole moment Q (Stone, IAEA, INDC(NDS)-0833, 2021).", "The gradient at Ni is less sure than the known error says. In our repeats of gradients over 0.3 × 10²¹ V/m² that passed our other checks, our DFT code's and VASP's sizes differed by over a quarter at 17 of 48 sites of Ni and 12 of 44 of Ir, against 4% of all others."], "caution": "Some of these results are doubtful; see the notes after them.", "structure": {"cell": {"a": 6.762, "c": 2.712}, "sites": [["Ni", "4g", 0.1347, 0.6347, 0], ["Cu", "2a", 0, 0, 0], ["Ga", "4h", 0.3361, 0.8361, 0.5]], "relaxed_in": "r²SCAN", "starting_structure": "a calculated one from the Alexandria database"}, "values": {"sites": {"Ni": {"Vzz_1e21_V_per_m2": 0.66, "asymmetry": 0.92, "isotope": "61Ni", "quadrupole_coupling_size_MHz": 2.59, "highest_NQR_line_MHz": 1.47}, "Cu": {"Vzz_1e21_V_per_m2": 1.86, "asymmetry": 0.0, "Vzz_axis": "along c (towards a neighbouring Cu)", "isotope": "63Cu", "quadrupole_coupling_size_MHz": 9.87, "highest_NQR_line_MHz": 4.93}, "Ga": {"Vzz_1e21_V_per_m2": -6.37, "asymmetry": 0.82, "isotope": "69Ga", "quadrupole_coupling_size_MHz": 26.4, "highest_NQR_line_MHz": 14.6}}}, "ground_state": {"method": "r²SCAN", "program": "our DFT code", "energy_above_hull_meV_per_atom": 96, "magnetic_order": "none"}, "notes_on_the_results": {"notes": ["By Löwdin's projections, Cu's d orbitals hold 9.76 electrons, and dxy + dx²−y² − (dxz + dyz)/2 − dz² is −0.04, with z along the axis of Vzz. These counts move charge from anions to cations, so they compare only between sites with like neighbours, and to about 0.03 electron. A positive imbalance makes Vzz more positive, but uneven p orbitals, which aren't counted, often outweigh it.", "At Ni and Ga, a coarser mesh of k-points may change the gradient by up to a quarter, or by 0.04 × 10²¹ V/m² where it is small.", "Where the asymmetry is near 1, Vzz's sign and axis say little."]}, "run_times": {"this_property": ["Our DFT code, r²SCAN single point with electric field gradients (10 atoms, 3,024 k-points): 41 s on 16 vCPUs (Intel Xeon).", "Our DFT code, r²SCAN single point with electric field gradients (10 atoms, 1,470 k-points): 70 s on 4 vCPUs (Intel Xeon).", "Our DFT code, r²SCAN single point (10 atoms, 704 k-points): 55 s on 4 vCPUs (Intel Xeon).", "Together these used 19 vCPU-minutes."]}}